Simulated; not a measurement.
{"formula": "AgCu2AsS4", "space_group": "I-42m", "property": "core-level binding energy in X-ray photoemission", "of": {"line": "S 2p3/2"}, "method": {"name": "HSE06 without the valence electrons' spin–orbit coupling, with a core electron taken out of one atom in a supercell of 64 atoms, and the valence electrons relaxed (ΔSCF)", "program": "dft", "known_error": "In our tests without moments, this calculation in HSE06 missed 25 measured lines of B to Ti by 0.45 eV on average, mostly on the low side."}, "notes": ["The hole leaves the supercell charged. The DFT code adds 0.16 eV for its periodic images, with the electrons' permittivity of 11.5 to 13.2 that it gives in r²SCAN.", "Counted from the valence band's top, an energy tells as much of that top as of the atom's charge, and a spectrum that is counted from the Fermi level would lie higher.", "The energies are the calculation's own, with no measured line to set their scale. In the supercell, the DFT code's search for a lower state of the electrons was off. Satellites, vibrations and surfaces are left out.", "The remaining notes are on the crystal's structure and ground state.", "r²SCAN puts Cu's and Ag's filled d levels too high, so such a compound's gap is typically 0.6 to 1.1 eV too narrow, and can close."], "values": {"binding_energy_from_the_valence_band_top_eV": 161.46, "counted_from": "the valence band's top"}, "structure": {"cell": {"a": 5.53, "c": 10.172}, "sites": [["Ag", "2a", 0, 0, 0], ["Cu", "4d", 0, 0.5, 0.25], ["As", "2b", 0, 0, 0.5], ["S", "8i", 0.2265, 0.2265, 0.3661]], "relaxed_in": "r²SCAN", "starting_structure": "a calculated one from the Alexandria database"}, "ground_state": {"method": "r²SCAN", "program": "dft", "energy_above_hull_meV_per_atom": 21, "magnetic_order": "none"}, "notes_on_the_results": {"notes": ["The same calculation in plain r²SCAN gives 163.92 eV. Part of that difference is the core's own, and alike in all of the element's crystals."]}, "run_times": {"this_property": ["HSE06 single point (8 atoms, 72 k-points): 19 s on 16 vCPUs (AMD EPYC).", "r²SCAN DFPT permittivity and Born charges with their ground state (8 atoms, 200 k-points, further k-points of its own for the field's response): 39 s on 16 vCPUs (AMD EPYC).", "pydefect, image-charge correction: 2 s on 4 vCPUs (AMD EPYC).", "HSE06 ΔSCF core-level binding energy from a ground state and a spin-polarised core-hole run (64 atoms, 9 k-points): 53 min on 32 vCPUs (AMD EPYC).", "r²SCAN single point (8 atoms, 72 k-points): 7 s on 4 vCPUs (AMD EPYC).", "r²SCAN ΔSCF core-level binding energy from a ground state and a spin-polarised core-hole run (64 atoms, 9 k-points): 2.5 min on 16 vCPUs (AMD EPYC).", "Together these used 29 vCPU-hours."]}}